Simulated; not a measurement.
{"formula": "Sn2WF8", "space_group": "C2/m", "property": "refractive index and optical absorption", "method": {"name": "r²SCAN+U+rVV10 by independent particles, moved to HSE06's gap, without excitons, local fields, phonons or spin–orbit coupling", "program": "dft", "known_error": "We have no test on magnets, and in our tests on 54 other crystals with direct gaps over 1.2 eV, it missed the refractive index measured below the gap by 3% on average."}, "notes": ["Those differ slightly, which adds to the error of any difference between the runs, and can by itself fail a check.", "In a magnet one shift for all transitions is crude, and those within an ion's own shell, which colour many such crystals, are missing. Local fields would lower the index and the absorption most for light polarised perpendicular to its layers. In our tests on four layered semiconductors, that index less the one within the layers was 0.2 to 0.6 too high, so a large birefringence may be half the real one, and a small one many times too small or of the wrong sign. If p, d or f levels of W form a band edge, spin–orbit coupling mixes them, which can brighten a weak or forbidden transition, though not one that parity forbids, and can shrink the spread between polarisations.", "Spin–orbit coupling, which is left out, may change the gap and this spectrum.", "The onsets share the error of HSE06's gap. In our one test on a magnet of a 4d or 5d metal HSE06's gap was about 2 eV wider than the measured one, and in 44 magnetic insulators of 3d metals it missed by 0.7 eV on average.", "Coordinates of k are in the reciprocal axes of the conventional cell.", "The remaining notes are on the crystal's structure and ground state.", "The magnetic orders were compared without spin–orbit coupling, which is strong on W, and can change which is lowest.", "r²SCAN+U+rVV10 can choose the wrong magnetic order, or give one to a crystal that really has none."], "caution": "Some of these results are doubtful; see the notes after them.", "structure": {"cell": {"a": 9.408, "b": 7.469, "c": 5.381, "beta": 106.75}, "sites": [["Sn", "4i", 0.3607, 0, 0.6983], ["W", "2a", 0, 0, 0], ["F", "4i", 0.118, 0, 0.7549], ["F", "4i", 0.3948, 0, 0.1004], ["F", "8j", 0.1236, 0.1962, 0.2049]], "relaxed_in": "r²SCAN+U+rVV10 (U = 3 eV on W)", "starting_structure": "a calculated one from the Alexandria database"}, "values": {"refractive_index_at_long_wavelengths": 1.78, "electronic_permittivity": 3.16, "refractive_index_at_589_nm": 1.85, "refractive_index_at_589_nm_by_polarisation": {"at 34° from c": 1.77, "along b": 1.85, "at 17° from a": 1.92}, "birefringence_at_long_wavelengths": 0.091, "birefringence_at_589_nm": 0.149, "abbe_number": null, "onset_of_direct_absorption_at_1_per_μm_eV": 3.15, "onset_above_band_gap_eV": 1.14, "onset_of_direct_absorption_at_10_per_μm_eV": 4.37, "direct_absorption_at_589_nm_per_μm": 0.18, "efficiency_of_an_ideal_solar_cell_0.5_μm_thick_by_direct_absorption_percent": 3.7}, "ground_state": {"method": "r²SCAN+U+rVV10", "program": "dft", "energy_above_hull_meV_per_atom": 9, "magnetic_order": "ferromagnetic", "kind_of_order_is_decided_in_this_method": false}, "notes_on_the_results": {"notes": ["Every transition is moved down by 0.18 eV, which makes the least direct gap 2.01 eV, as in HSE06. That is also its band gap.", "The transition across r²SCAN+U+rVV10's least direct gap, at the zone-boundary point k = (0, 0, 0.5), is forbidden or nearly so: its Kane energy 2|p|²/m is under 0.01 eV. The first transition at that point whose mean Kane energy is 1 eV or more lies 2.94 eV higher.", "Direct absorption that is under 1 per μm, but can still matter in a thick piece, begins at the least direct gap of 2.01 eV.", "Some polarisation reaches 1 per μm at 2.96 eV, and at 4.45 eV all of them do, a spread of 1.48 eV. The first polarisation lies along b and the last at 46° from c, 90° apart. In between, the strongest absorption falls back to 0.26 per μm, at 3.35 eV.", "Up to 9 eV, the mean ε₂, smoothed, has peaks of 3.2 at 5.0 eV, 2.9 at 5.8 eV, 2.4 at 7.6 eV and 2.4 at 8.6 eV.", "Light of 589 nm lies above the direct gap, so the index there is the real part of a complex one, which we haven't tested and which can change fast with the wavelength. The mean index rises by 0.0433 from 656 to 486 nm, for an Abbe number of 19.6, which doesn't count, since the crystal absorbs at or near those wavelengths.", "Sunlight (AM1.5G) offers 14.4 mA/cm² above the band gap of 2.01 eV, of which a film 500 nm thick on a mirror, with no reflection at its front, absorbs 2.4. With only the radiative loss of a perfect absorber with that gap, a film's efficiency would be 3.7%.", "The remaining notes are on the crystal's structure and ground state.", "The lowest calculated mixture of competing phases rests on the fitted energy of W, with which that metal's compounds are usually off by 0.1 eV for each of its atoms, and seldom by over 0.3. Alloys and other metal-rich compounds of W are left out in r²SCAN+U+rVV10, and one of them might lower the mixture.", "The magnetic order is undecided, since the lowest states are too close to rank with confidence.", "The gap depends on the order: in r²SCAN+U+rVV10 and on the same k-points, another state, with opposed spins and no net moment, has a gap that is 0.09 eV wider.", "The gap in r²SCAN+U+rVV10 may be too narrow, but a U on Mo or W can also open a gap in a crystal that is really a metal."]}, "run_times": {"this_property": ["HSE06 single point with band energies (11 atoms, 45 k-points, bands at 6 k-points, spin-polarised): 34 s on 16 vCPUs (AMD EPYC).", "PBEsol+U single point, 2 runs (11 atoms, 12 k-points, spin-polarised): 6 to 7 s each on 4 vCPUs (AMD EPYC).", "PBEsol+U search for the lowest filling of the orbitals (11 atoms, 12 k-points, spin-polarised, light settings): 28 s on 4 vCPUs (AMD EPYC).", "HSE06 single point with band energies (11 atoms, 45 k-points, bands at 6 k-points, spin-polarised): 2.0 min on 16 vCPUs (AMD EPYC).", "r²SCAN+U+rVV10 single point with independent-particle optics, 2 runs (11 atoms, 216 k-points, spin-polarised): 26 s (1 k-point for the optics, 22 empty bands) and 2.8 min (43 empty bands) on 16 vCPUs (AMD EPYC).", "Together these used 96 vCPU-minutes."]}}